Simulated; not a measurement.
{"formula": "Cs5KF6", "space_group": "C2/m", "property": "relaxed structure and formation energy", "method": {"name": "r²SCAN", "program": "dft", "known_error": "On oxides and halides in our tests, it missed measured formation enthalpies by 0.07 eV per atom and volumes by 1% on average. Its competing phases and elements may have used any of our builds. Put on one zero, their energies agreed within 0.13 meV per atom in nine of ten, but about one magnetic run in fifty ended in another state."}, "notes": ["A learned potential took the relaxation's first steps, and DFT finished it. No distortion of lower symmetry was looked for, except any that an order of spins or orbitals brings, so the crystal may be unstable against one.", "The hull is built from a list of measured and predicted phases of these elements, in the same method. Most of those were relaxed by a learned potential and then loosely by DFT, which in a few left the potential's cell as it was.", "A label such as Cs1 counts that element's sites, in the structure's order.", "The formation energy is relative to bcc Cs, bcc K and F₂ molecules.", "Our list of phases has no other structure of this formula, so none was compared.", "The gap of a halide in r²SCAN is typically 25 to 35% too narrow, by our tests."], "values": {"formation_energy_eV_per_atom": -2.855, "energy_above_hull_meV_per_atom": 14, "cohesive_energy_eV_per_atom": 3.65, "band_gap_eV": 6.19, "gap_is_direct": false, "least_direct_gap_eV": 6.21, "density_g_per_cm3": 4.4, "volume_Å3_per_atom": 25.7, "magnetic_order": "none", "dimensions_of_bonding": 3, "is_polar": false, "nearest_neighbours_Å": {"K–F": 2.77, "Cs–F": 2.94}, "neighbours": {"Cs1": "6 F (4 at 2.94 and 2 at 3.12 Å) [CsF₆ octahedron, angles 83 to 97°]", "Cs2": "6 F (4 at 2.94 and 2 at 3.13 Å) [CsF₆ octahedron, angles 83 to 93°]", "Cs3": "6 F at 2.98 Å [CsF₆ octahedron, angles 83 to 93°]", "K": "6 F (4 at 2.77 and 2 at 2.78 Å) [KF₆ octahedron]", "F1": "1 K at 2.78 Å and 5 Cs (2 at 2.94, 2 at 2.98 and 1 at 3.12 Å)", "F2": "1 K at 2.77 Å and 5 Cs (2 at 2.94, 2 at 2.98 and 1 at 3.13 Å)"}, "lowest_mixture_of_other_formulas": [{"formula": "CsF", "space_group": "Fm-3m", "share_of_atoms": 0.833, "formation_energy_eV_per_atom": -2.856, "structure_is_from": "the Materials Project"}, {"formula": "KF", "space_group": "Fm-3m", "share_of_atoms": 0.167, "formation_energy_eV_per_atom": -2.929, "structure_is_from": "the Materials Project"}], "energy_above_that_mixture_meV_per_atom": 14}, "structure": {"cell": {"a": 7.238, "b": 12.529, "c": 7.219, "beta": 109.55}, "sites": [["Cs", "2a", 0, 0, 0], ["Cs", "4g", 0, 0.3326, 0], ["Cs", "4h", 0, 0.1665, 0.5], ["K", "2d", 0, 0.5, 0.5], ["F", "4i", 0.269, 0, 0.7399], ["F", "8j", 0.2346, 0.3446, 0.7378]], "relaxed_in": "r²SCAN", "before_relaxation": {"source": "a calculated one from the Alexandria database", "space_group": "C2/m", "cell": {"a": 7.35, "b": 12.711, "c": 7.339, "beta": 109.63}, "sites": [["Cs", "2a", 0, 0, 0], ["Cs", "4g", 0, 0.335, 0], ["Cs", "4h", 0, 0.1663, 0.5], ["K", "2d", 0, 0.5, 0.5], ["F", "4i", 0.2654, 0, 0.7391], ["F", "8j", 0.2371, 0.3431, 0.7402]]}}, "notes_on_the_results": {"notes": ["The relaxed crystal is itself among the listed phases, one from Alexandria.", "No moments survive from a start with parallel spins.", "The band gap is indirect, from the zone-boundary point k = (0, 1, 0) to Γ. The least direct gap lies at Γ. Here k is in the reciprocal axes of the conventional cell."]}, "run_times": {"relaxation_and_ground_state": ["The learned potential PET-MAD, first guess at the structure, which DFT may not use (12 atoms): 18 s on 4 vCPUs (AMD EPYC).", "r²SCAN single point, 2 runs (12 atoms): 24 s (5×5×5 k-mesh) and 29 s (36 k-points, spin-polarised) on 4 vCPUs (Intel Xeon).", "r²SCAN relaxation (12 atoms, 36 k-points, 4 steps): 11 s on 16 vCPUs (Intel Xeon).", "r²SCAN single point with band energies (12 atoms, 36 k-points, bands at 84 k-points): 9 s on 16 vCPUs (Intel Xeon).", "r²SCAN single point with band energies (12 atoms, 36 k-points, bands at 49 k-points): 31 s on 4 vCPUs (Intel Xeon).", "Together these used 12 vCPU-minutes."]}}